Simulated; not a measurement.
{"formula": "LaGaI4", "space_group": "C2/m", "property": "relaxed structure and formation energy", "method": {"name": "r²SCAN+rVV10", "program": "our DFT code", "known_error": "On layered crystals in our tests, it missed measured formation enthalpies by 0.08 eV per atom and volumes by 1.9% on average. Its competing phases and elements may have used any of our builds. Put on one zero, their energies agreed within 0.13 meV per atom in nine of ten, but about one magnetic run in fifty ended in another state."}, "notes": ["A learned potential took the relaxation's first steps, and DFT finished it. No distortion of lower symmetry was looked for, except any that an order of spins or orbitals brings, so the crystal may be unstable against one.", "The values with spin–orbit coupling rest on a further run, with no atom moved. All the others leave it out. In our tests on six compounds, our DFT code and VASP differed by 0.01 eV per atom on average in the coupling's effect on the formation energy.", "The hull is built from a list of measured and predicted phases of these elements, in the same method. Most of those were relaxed by a learned potential and then loosely by DFT, which in a few left the potential's cell as it was.", "A label such as I1 counts that element's sites, in the structure's order.", "Our list of phases has no other structure of this formula, so none was compared.", "The gap of a halide in r²SCAN+rVV10 is typically 25 to 35% too narrow, by our tests."], "structure": {"cell": {"a": 15.832, "b": 4.634, "c": 8.079, "beta": 120.02}, "sites": [["La", "2a", 0, 0, 0], ["Ga", "2d", 0, 0.5, 0.5], ["I", "4i", 0.1263, 0, 0.8043], ["I", "4i", 0.3682, 0, 0.7099]], "relaxed_in": "r²SCAN+rVV10", "before_relaxation": {"source": "a calculated one from the Alexandria database", "space_group": "C2/m", "cell": {"a": 17.179, "b": 4.721, "c": 8.28, "beta": 118.71}, "sites": [["La", "2a", 0, 0, 0], ["Ga", "2d", 0, 0.5, 0.5], ["I", "4i", 0.114, 0, 0.7996], ["I", "4i", 0.3814, 0, 0.7252]]}}, "values": {"formation_energy_eV_per_atom": -1.213, "energy_above_hull_meV_per_atom": 93, "cohesive_energy_eV_per_atom": 3.39, "band_gap_eV": 1.78, "gap_is_direct": true, "least_direct_gap_eV": 1.78, "density_g_per_cm3": 4.64, "volume_Å3_per_atom": 42.77, "magnetic_order": "none", "formation_energy_with_spin_orbit_eV_per_atom": -1.198, "band_gap_with_spin_orbit_eV": 1.71, "least_direct_gap_with_spin_orbit_eV": 1.71, "dimensions_of_bonding": 2, "is_polar": false, "nearest_neighbours_Å": {"La–I": 3.11, "Ga–I": 3.24}, "neighbours": {"La": "6 I (2 at 3.11 and 4 at 3.21 Å) [LaI₆ octahedron]", "Ga": "6 I (4 at 3.24 and 2 at 3.28 Å) [GaI₆ octahedron, angles 85 to 95°]", "I1": "1 La at 3.11 Å and 2 Ga at 3.24 Å", "I2": "2 La at 3.21 Å and 1 Ga at 3.28 Å"}, "lowest_mixture_of_other_formulas": [{"formula": "LaI3", "space_group": "Cmcm", "share_of_atoms": 0.667, "formation_energy_eV_per_atom": -1.773, "structure_is_from": "the Materials Project"}, {"formula": "GaI2", "space_group": "C2/m", "share_of_atoms": 0.25, "formation_energy_eV_per_atom": -0.499, "structure_is_by_analogy": true}, {"formula": "Ga", "share_of_atoms": 0.083}], "energy_above_that_mixture_meV_per_atom": 93}, "notes_on_the_results": {"notes": ["Through its 6 I, La shares edges with 2 La and 4 Ga. Through its 6 I, Ga shares edges with 4 La and 2 Ga.", "The strongest bonds, judged by their lengths, form layers, and the shortest contact between those is I–I at 4.26 Å.", "The formation energy is relative to double hcp La, α-Ga and solid I₂.", "The GaI₂ in the mixture lies 15 meV per atom below a measured form, which is in space group R3c (COD 1537330).", "No moments survive from a start with parallel spins.", "The band gap is direct, at the zone-boundary point k = (0, 0, 0.5). The conduction bands are as low at the zone-boundary point k = (1, 0, 0), to within 0.01 eV. Here k is in the reciprocal axes of the conventional cell."]}, "run_times": {"relaxation_and_ground_state": ["The learned potential PET-MAD, first guess at the structure, which DFT may not use (6 atoms): 17 s on 4 vCPUs (AMD EPYC).", "Our DFT code, r²SCAN+rVV10 single point, 2 runs (6 atoms): 5 s (24 k-points) and 8 s (45 k-points, spin-polarised) on 4 vCPUs (AMD EPYC).", "Our DFT code, r²SCAN+rVV10 relaxation (6 atoms, 45 k-points, 7 steps): 10 s on 4 vCPUs (AMD EPYC).", "Our DFT code, r²SCAN+rVV10 relaxation (6 atoms, 144 k-points, 2 steps): 5 s on 16 vCPUs (AMD EPYC).", "Our DFT code, r²SCAN+rVV10 single point with band energies (6 atoms, 45 k-points, bands at 101 k-points): 10 s on 16 vCPUs (Intel Xeon).", "Our DFT code, r²SCAN+rVV10 single point with band energies (6 atoms, 45 k-points, bands at 32 k-points): 8 s on 4 vCPUs (AMD EPYC).", "Our DFT code, r²SCAN+rVV10+SOC single point with band energies (6 atoms, 24 k-points, bands at 11 k-points): 10 s on 16 vCPUs (Intel Xeon).", "Together these used 9.9 vCPU-minutes."]}}